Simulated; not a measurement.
{"formula": "TiOs", "space_group": "Pm-3m", "property": "orbital make-up of the electronic states", "method": {"name": "r²SCAN, with Löwdin's projections of the states", "program": "our DFT code", "known_error": "In our tests on 61 crystals, our DFT code and VASP agreed within 0.05 eV on a centre and 1 point on a share nine times in ten, but another choice of orbitals often changes a share by 10 to 60% of itself, and typically moves a centre by 0.1 eV, or by 0.3 for an early metal's d and 0.7 for a metal's p."}, "notes": ["Our DFT code projects the states on free atoms' orbitals, made orthogonal by Löwdin's method, and our own script averages over energy, so counts and shares are approximate.", "A shell's centre is the mean energy of the middle 80% of its filled states, over all its element's atoms, and its marks are the means around their 10% and 90% points. Its count includes its share of the bonds, so a formally empty shell has one too.", "Energies are from the Fermi level, and states are counted down to −12 eV, or −17 for Ti 3d. A shell may have gaps between its marks, so its centre is a mean and needn't be a level. Weight in a distant band can pull a mark far out, and the centre too.", "Densities of states are of both spins, and are converged to about 5%, except beside narrow peaks and in dips. Those at the Fermi level are averaged over about 0.1 eV, so beside a steep edge they take in its tail.", "The rest of the states lies in shells that aren't named, such as most elements' outer s, or in no orbital, as between the atoms. Most metals' empty p shells aren't projected on, so their neighbours' counts and shares take in part of that weight.", "These states are calculated without spin–orbit coupling, which would split Os 5d."], "values": {"filled_shells": {"Ti 3d": {"electrons_per_atom": 2.8, "centre_eV": -2.87, "lower_mark_eV": -5.0, "upper_mark_eV": -1.1}, "Os 5d": {"electrons_per_atom": 7.0, "centre_eV": -3.12, "lower_mark_eV": -4.9, "upper_mark_eV": -1.5}}, "states_at_the_fermi_level_per_eV_per_atom": 0.16, "mean_states_per_eV_per_atom_in_ranges_from_the_fermi_level": {"−1.5 to 0 eV": 0.51, "−0.3 to 0 eV": 0.17, "0 to 0.3 eV": 0.16, "0 to 1.5 eV": 0.75}, "shares_at_the_fermi_level_percent": {"Ti 3d": 49, "Os 5d": 19, "the rest": 32}, "states_at_the_fermi_level_per_eV_per_atom_of_its_element": {"Ti 3d": 0.16, "Os 5d": 0.062}}, "structure": {"cell": {"a": 3.081}, "sites": [["Ti", "1a", 0, 0, 0], ["Os", "1b", 0.5, 0.5, 0.5]], "relaxed_in": "r²SCAN", "starting_structure": "a measured one from the Crystallography Open Database"}, "ground_state": {"method": "r²SCAN", "program": "our DFT code", "energy_above_hull_meV_per_atom": 0, "magnetic_order": "none"}, "notes_on_the_results": {"notes": ["Within 1.5 eV of the Fermi level the density of states, per eV and atom and averaged over about 0.1 eV, is highest (2.08) at the upper end of that range. Within 1.5 eV of the Fermi level it is lowest (0.16) at +0.05 eV."]}, "run_times": {"this_property": ["Our DFT code, r²SCAN single point with density of states (2 atoms, 12×12×12 k-mesh, 21×21×21 k-mesh for the density of states): 4 s on 4 vCPUs (AMD EPYC)."]}}